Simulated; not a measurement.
{"formula": "BaAgScSe3", "space_group": "P2_1/m", "property": "point defect", "of": {"defect": "Mg on Sc's site"}, "method": {"name": "r²SCAN+rVV10 supercell at one k-point, searched from several starting structures in PBEsol, corrected for its size, and set against HSE06's band edges", "program": "VASP 6.6.1, with our DFT code for the band edges and the permittivity, and pydefect 0.10.1 for the correction", "known_error": "Twenty-four acceptors' levels were 0.26 eV from measured ones on average, and mostly too deep; formation energies were 0.5 eV off for Schottky and Frenkel pairs, nearly all in halides, and a like calculation of neutral oxygen vacancies was 0.8 eV off."}, "notes": ["Charges from +1 to −1 were calculated, in a supercell of 48 atoms whose images lie 10.5 Å apart. There, at one mean-value k-point, away from Γ, VASP relaxed eight defect structures with PBEsol, and then, with r²SCAN+rVV10, the best at each charge that the defect held. A relaxation stops, often at its first step in the second functional, once it is predicted to gain under 4 meV more in the first or 8 meV in the second, and that gain is counted. One that runs out of steps may have up to 50 meV left. The size correction (after Kumagai and Oba) uses a static permittivity of 13.0 to 18.9 by axis.", "Only the nearest neighbours are listed, so longer bonds may be left out.", "The remaining notes are on the crystal's structure and ground state.", "r²SCAN+rVV10 puts Cu's and Ag's filled d levels too high, so such a compound's gap is typically 0.6 to 1.1 eV too narrow, and can close."], "caution": "Some of these results are doubtful; see the notes after them.", "structure": {"cell": {"a": 8.223, "b": 4.133, "c": 9.457, "beta": 107.6}, "sites": [["Ag", "2e", 0.0871, 0.25, 0.0933], ["Ba", "2e", 0.2249, 0.25, 0.7607], ["Sc", "2e", 0.6813, 0.25, 0.6533], ["Se", "2e", 0.1038, 0.25, 0.3732], ["Se", "2e", 0.544, 0.25, 0.3568], ["Se", "2e", 0.7278, 0.25, 0.9533]], "relaxed_in": "r²SCAN+rVV10", "starting_structure": "a calculated one from the Alexandria database"}, "values": {"host_band_gap_eV": 1.41, "stable_charges": [0, -1], "transition_levels": [{"charges": "0/-1", "above_valence_band_eV": 0.03, "below_conduction_band_eV": 1.39, "kind": "shallow acceptor"}], "formation_energy_with_fermi_level_at_valence_band_top_eV": {"0": 0.7, "-1": 0.73}, "formation_energy_with_fermi_level_in_mid_gap_eV": 0.03, "growth_for_these_energies": {"favours_the_defect": "most", "chemical_potentials_from_elements_at_0_K_eV": {"Mg": -2.82, "Sc": -4.92}, "in_equilibrium_with": ["solid BaAg₂Se₂ (structure by analogy)", "solid BaSe₃ from the Materials Project", "solid MgSe from the Materials Project", "solid Ba₂MgSe₃ (structure by analogy)"]}}, "ground_state": {"method": "r²SCAN+rVV10", "program": "our DFT code", "energy_above_hull_meV_per_atom": 0, "magnetic_order": "none"}, "notes_on_the_results": {"notes": ["Aligned by the mean electrostatic potential, HSE06's valence-band top lies 0.29 eV below r²SCAN+rVV10's, and its conduction-band bottom 0.25 eV above r²SCAN+rVV10's, whose gap is 0.87 eV with the supercell's settings. Unless it is said below, a deep level stays put while those edges move, so its depth changes by that edge's shift.", "The level (0/−1) is shallow: no deeper state of its hole was found by a search that began in PBEsol, and a hydrogen-like model with a calculated band mass of 0.52 free-electron masses binds it by roughly 0.027 eV.", "At a charge of −1, it has 6 Se at 2.63 to 2.85 Å, where Sc had 6 Se at 2.69 to 2.78 Å.", "With the Fermi level less than 0.68 eV below the conduction-band bottom its energy is below zero, so it would form until it had pushed the Fermi level back.", "Another form of this crystal is 4 meV per atom lower, so this one may be unstable to a distortion that this supercell can't hold."]}, "run_times": {"this_property": ["Our DFT code, r²SCAN single point, 2 runs (12 atoms): 12 s (36 k-points) and 22 s (120 k-points) on 4 vCPUs (AMD EPYC).", "Our DFT code, r²SCAN single point with band energies (12 atoms, 80 k-points, bands at 141 k-points): 20 s on 16 vCPUs (AMD EPYC).", "Our DFT code, r²SCAN single point with band energies (12 atoms, 80 k-points, bands at 21 k-points): 25 s on 4 vCPUs (AMD EPYC).", "Our DFT code, HSE06 single point with band energies (12 atoms, 48 k-points, bands at 1 k-point): 3.1 min on 16 vCPUs (AMD EPYC).", "Our DFT code, r²SCAN single point with band energies (12 atoms, 70 k-points, bands at 4 k-points): 17 s on 4 vCPUs (AMD EPYC).", "Our DFT code, r²SCAN DFPT Γ-point phonons, permittivity and Born charges with their ground state (12 atoms, 80 k-points, further k-points of its own for the field's response): 2.4 min on 16 vCPUs (AMD EPYC).", "pydefect, finite-size charge corrections, 8 runs: 2 to 3 s each on 4 vCPUs (AMD EPYC), summing to 17 s.", "Its runs, timed or not, include those on the perfect crystal, and any on an element, but not those behind its hull of competing phases."]}}